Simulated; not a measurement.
{"material": "amorphous Hf₀.₇Al₀.₃O₁.₃₅N₀.₃₄ on InP", "family": "amorphous insulators on silicon, germanium and other cubic channels", "design": {"channel": "InP", "host": "Hf", "guest": "Al", "share": 0.3, "nitrogen": 0.2}, "what": "one periodic stack of amorphous Hf₀.₇Al₀.₃O₁.₃₅N₀.₃₄ and InP(001), with two interfaces", "formula": "Al17Hf39In48N21O84P40", "method": "A stack is periodic, with two abrupt interfaces on InP(001), and has no native oxide, interlayer, hydrogen or fixed charge. Both of the channel's faces end in In. The insulator has just enough extra anions to take the electrons of the faces' cut bonds. The insulator was melted and quenched between the faces by the learned potential PET-MAD, with every mass set to 25 u, under restraints that keep the channel whole, its back bonds free of anions, the anions apart and the film unpolarised. Then r²SCAN relaxed it for up to about eight steps at one k-point, with the channel's inner planes held, and lined up the two sides by the potentials at their atoms. The insulator's edges are medians over 6 cells of the glass alone, which PET-MAD quenched and r²SCAN relaxed. They are from PBE0 with 1/ε∞ of exact exchange, in one snapshot of PET-MAD's zero-point and 300 K vibrations. The channel's edges are HSE06's at r²SCAN's lattice, with the valence edge raised as spin–orbit coupling raises r²SCAN's. The code is our DFT code, but for the channel's lattice and spin–orbit shift and the glass's ε∞, which are VASP's.", "check_against_measurements": {"summary": "This method failed its check, against internal photoemission from one group on 12 channels and photoemission from seven groups on silicon. Between channels, a change in the insulator's conduction edge over the channel's valence edge was 0.68 eV off (root mean square), where 0.5 was allowed and predicting no change gives 0.70. A change of insulator was 0.69 eV off for electrons, against 0.64, and 0.87 for holes, against 0.92. Without silica, both were about twice as far off as predicting no change. Against internal photoemission, the conduction edges of insulators other than silica lay 0.5 eV too low on silicon, on average, and 0.5 eV too high on germanium. Barriers for holes were 0.7 eV too high on average, and Al₂O₃'s and HfO₂'s on silicon 0.9 to 2.3 eV too high. Nine of the alloy channels weren't compared, SiGe among them. The channel's gap, which the barrier for electrons subtracts, is unchecked, as are the density, the permittivity and the bonds.", "properties": {}}, "caveats": ["The potential feels no long-range field, and it sets where the ions near the interface end up, and so the interface's dipole. Melting eight pairs again in r²SCAN moved their mean barriers by up to 0.7 eV, and the standard errors leave that out.", "A stack has a gap if r²SCAN gives it over 0.3 eV at its one k-point. The others are averaged in, and the mean is unsound if they are the majority.", "By our own rule, a cell is partly crystallised if its cations' strongest Bragg peak is over half a perfect crystal's. Glassy ones have 0.15 to 0.4 of it, and some lie between.", "The hybrid's gaps of these glasses can miss those of real films by about 2 eV either way. Silica's is 9.9 eV against a measured 8.9 (Afanas'ev and Stesmans, 2000)."], "this_stack": {"electron_barrier_ev": 2.651, "hole_barrier_ev": 0.922, "r2scan_gap_at_one_k_point_ev": 1.25}, "mean_of_all_stacks": {"electron_barrier_ev": 2.353, "hole_barrier_ev": 1.218, "percent_with_a_gap": 90.0}, "partly_crystallised": false, "strongest_bragg_peak_of_the_cations": 0.252, "mean_atom_of_the_channel_faces": {"bonds_to_insulator_anions": 2.125, "bonds_to_insulator_cations": 0.375, "bonds_along_the_face": 0.0, "share_with_under_four_bonds": 0.125}, "largest_force_left_ev_angstrom": 0.208, "quench_ps": 13.8, "structure_from_learned_potential": {"lattice_angstrom": [[11.81, 0.0, 0.0], [0.0, 11.81, 0.0], [0.0, 0.0, 31.998]], "sites_fractional": [["In", 0.9888, 0.0221, 0.4558], ["In", 0.2551, 0.2702, 0.4775], ["In", 0.9745, 0.4647, 0.4457], ["In", 0.2662, 0.7889, 0.4698], ["In", 0.5058, 0.0156, 0.4617], ["In", 0.7239, 0.2795, 0.486], ["In", 0.5005, 0.5101, 0.4491], ["In", 0.7673, 0.7664, 0.4449], ["P", 0.1346, 0.362, 0.4148], ["P", 0.3702, 0.1399, 0.4198], ["P", 0.1293, 0.8883, 0.4192], ["P", 0.3614, 0.6436, 0.4167], ["P", 0.6337, 0.3723, 0.4168], ["P", 0.8559, 0.1497, 0.4185], ["P", 0.6198, 0.8853, 0.413], ["P", 0.8825, 0.6237, 0.4072], ["In", 0.9963, 0.245, 0.3689], ["In", 0.2583, 0.0088, 0.3708], ["In", 0.0134, 0.7607, 0.3682], ["In", 0.2492, 0.5017, 0.3698], ["In", 0.5005, 0.2508, 0.3707], ["In", 0.7566, 0.0111, 0.3692], ["In", 0.4972, 0.7522, 0.3685], ["In", 0.7461, 0.495, 0.3667], ["P", 0.125, 0.125, 0.3229], ["P", 0.375, 0.375, 0.3229], ["P", 0.125, 0.625, 0.3229], ["P", 0.375, 0.875, 0.3229], ["P", 0.625, 0.125, 0.3229], ["P", 0.875, 0.375, 0.3229], ["P", 0.625, 0.625, 0.3229], ["P", 0.875, 0.875, 0.3229], ["In", 0.0, 0.0, 0.2768], ["In", 0.25, 0.25, 0.2768], ["In", 0.0, 0.5, 0.2768], ["In", 0.25, 0.75, 0.2768], ["In", 0.5, 0.0, 0.2768], ["In", 0.75, 0.25, 0.2768], ["In", 0.5, 0.5, 0.2768], ["In", 0.75, 0.75, 0.2768], ["P", 0.125, 0.375, 0.2307], ["P", 0.375, 0.125, 0.2307], ["P", 0.125, 0.875, 0.2307], ["P", 0.375, 0.625, 0.2307], ["P", 0.625, 0.375, 0.2307], ["P", 0.875, 0.125, 0.2307], ["P", 0.625, 0.875, 0.2307], ["P", 0.875, 0.625, 0.2307], ["In", 0.0, 0.25, 0.1845], ["In", 0.25, 0.0, 0.1845], ["In", 0.0, 0.75, 0.1845], ["In", 0.25, 0.5, 0.1845], ["In", 0.5, 0.25, 0.1845], ["In", 0.75, 0.0, 0.1845], ["In", 0.5, 0.75, 0.1845], ["In", 0.75, 0.5, 0.1845], ["P", 0.125, 0.125, 0.1384], ["P", 0.375, 0.375, 0.1384], ["P", 0.125, 0.625, 0.1384], ["P", 0.375, 0.875, 0.1384], ["P", 0.625, 0.125, 0.1384], ["P", 0.875, 0.375, 0.1384], ["P", 0.625, 0.625, 0.1384], ["P", 0.875, 0.875, 0.1384], ["In", 0.0106, 0.9868, 0.0945], ["In", 0.2596, 0.2434, 0.0935], ["In", 0.0004, 0.5017, 0.0916], ["In", 0.2534, 0.7454, 0.0926], ["In", 0.5104, 0.9905, 0.0913], ["In", 0.7444, 0.256, 0.0923], ["In", 0.502, 0.4989, 0.0905], ["In", 0.7498, 0.7519, 0.0889], ["P", 0.1346, 0.3693, 0.0491], ["P", 0.3919, 0.1249, 0.0462], ["P", 0.1206, 0.8582, 0.0456], ["P", 0.3789, 0.6247, 0.0442], ["P", 0.6273, 0.3821, 0.0396], ["P", 0.8758, 0.1138, 0.0559], ["P", 0.6274, 0.8697, 0.0355], ["P", 0.8904, 0.6411, 0.042], ["In", 0.0007, 0.2397, 0.0134], ["In", 0.2667, 0.9764, 0.0128], ["In", 0.021, 0.7352, 0.9819], ["In", 0.2298, 0.5149, 0.0031], ["In", 0.5344, 0.2246, 0.9945], ["In", 0.7493, 0.0298, 0.0016], ["In", 0.4763, 0.7492, 0.9882], ["In", 0.7917, 0.4957, 0.0003], ["O", 0.4811, 0.3247, 0.6784], ["O", 0.2372, 0.7861, 0.5385], ["N", 0.2209, 0.2671, 0.7032], ["O", 0.6544, 0.1739, 0.6914], ["Al", 0.9102, 0.4076, 0.6296], ["Hf", 0.8646, 0.9605, 0.779], ["Hf", 0.3422, 0.3184, 0.9065], ["N", 0.3462, 0.1365, 0.6359], ["Al", 0.982, 0.2258, 0.7785], ["Hf", 0.9859, 0.2786, 0.5368], ["O", 0.7644, 0.7011, 0.5083], ["Hf", 0.0531, 0.3256, 0.8602], ["O", 0.9316, 0.6844, 0.9177], ["O", 0.0013, 0.1475, 0.9603], ["O", 0.8002, 0.8535, 0.6765], ["Hf", 0.9509, 0.1594, 0.6513], ["N", 0.4382, 0.1876, 0.9365], ["O", 0.8951, 0.0008, 0.8958], ["Hf", 0.4316, 0.6225, 0.8803], ["N", 0.2741, 0.9863, 0.7095], ["O", 0.9756, 0.8864, 0.9532], ["O", 0.4817, 0.0181, 0.5623], ["Hf", 0.0975, 0.7584, 0.5752], ["Hf", 0.5847, 0.3801, 0.8491], ["O", 0.0304, 0.9091, 0.5466], ["Hf", 0.5627, 0.5682, 0.7816], ["O", 0.6703, 0.7066, 0.6093], ["Hf", 0.2578, 0.21, 0.5813], ["O", 0.1735, 0.7589, 0.7398], ["O", 0.2944, 0.6555, 0.6813], ["Al", 0.0697, 0.0489, 0.558], ["O", 0.4849, 0.7853, 0.8692], ["O", 0.1882, 0.012, 0.7823], ["O", 0.4851, 0.6452, 0.9379], ["N", 0.1267, 0.608, 0.966], ["Hf", 0.3364, 0.6435, 0.7419], ["O", 0.7454, 0.3521, 0.8181], ["O", 0.4212, 0.6457, 0.8054], ["O", 0.7464, 0.5431, 0.5725], ["N", 0.9973, 0.9162, 0.7442], ["Hf", 0.1371, 0.6639, 0.6705], ["N", 0.5397, 0.5648, 0.5101], ["Hf", 0.7636, 0.8416, 0.6162], ["O", 0.5559, 0.9787, 0.9151], ["Hf", 0.4333, 0.4461, 0.535], ["O", 0.4029, 0.3132, 0.5749], ["N", 0.885, 0.3989, 0.4961], ["O", 0.4289, 0.17, 0.7285], ["O", 0.7563, 0.9116, 0.5544], ["O", 0.1276, 0.8293, 0.6393], ["O", 0.7449, 0.5572, 0.7745], ["O", 0.2555, 0.4311, 0.9382], ["Hf", 0.4589, 0.8301, 0.8064], ["O", 0.2829, 0.8341, 0.817], ["O", 0.6144, 0.7397, 0.794], ["Al", 0.8498, 0.466, 0.8029], ["O", 0.6325, 0.1671, 0.7813], ["O", 0.3843, 0.8942, 0.9715], ["O", 0.221, 0.0382, 0.9515], ["Al", 0.9028, 0.1239, 0.8647], ["O", 0.8205, 0.1955, 0.535], ["O", 0.5157, 0.1962, 0.8501], ["N", 0.6024, 0.1783, 0.5987], ["O", 0.0515, 0.4812, 0.89], ["O", 0.4361, 0.4307, 0.8793], ["O", 0.596, 0.5472, 0.8474], ["Hf", 0.8895, 0.8176, 0.5303], ["Hf", 0.3797, 0.0199, 0.9261], ["O", 0.662, 0.9774, 0.6271], ["O", 0.3774, 0.3994, 0.4798], ["Al", 0.1497, 0.3591, 0.6674], ["O", 0.6497, 0.3197, 0.9044], ["O", 0.3751, 0.9028, 0.6188], ["N", 0.0676, 0.1208, 0.8689], ["O", 0.5792, 0.3313, 0.5221], ["Hf", 0.5641, 0.2796, 0.7371], ["Hf", 0.9306, 0.8345, 0.8893], ["O", 0.9148, 0.7888, 0.5976], ["N", 0.4807, 0.5597, 0.7266], ["N", 0.9967, 0.6694, 0.5331], ["Hf", 0.8061, 0.3047, 0.9335], ["O", 0.8091, 0.2948, 0.6319], ["Hf", 0.385, 0.8785, 0.5546], ["Al", 0.5811, 0.5075, 0.6891], ["Hf", 0.1495, 0.1208, 0.7278], ["Hf", 0.7651, 0.7104, 0.8187], ["O", 0.6105, 0.469, 0.6347], ["O", 0.5332, 0.3882, 0.7874], ["O", 0.6873, 0.617, 0.6855], ["O", 0.8848, 0.8472, 0.8256], ["N", 0.9086, 0.2747, 0.8863], ["O", 0.0411, 0.116, 0.5088], ["O", 0.5849, 0.9531, 0.8335], ["Al", 0.5375, 0.0822, 0.8124], ["O", 0.7352, 0.1335, 0.8631], ["O", 0.8376, 0.7521, 0.7605], ["O", 0.1322, 0.2149, 0.7882], ["Hf", 0.0614, 0.0268, 0.9264], ["Al", 0.189, 0.7651, 0.854], ["O", 0.8854, 0.8811, 0.4726], ["O", 0.8587, 0.5334, 0.6517], ["O", 0.0995, 0.8675, 0.8839], ["Hf", 0.9722, 0.9058, 0.6834], ["Hf", 0.8379, 0.6273, 0.7156], ["O", 0.4421, 0.0025, 0.7814], ["O", 0.299, 0.5346, 0.5524], ["O", 0.9932, 0.2018, 0.725], ["Hf", 0.233, 0.9798, 0.6471], ["O", 0.6656, 0.3911, 0.7091], ["O", 0.7163, 0.9626, 0.7526], ["Hf", 0.5037, 0.1918, 0.5443], ["N", 0.8835, 0.1263, 0.8037], ["Al", 0.1731, 0.5559, 0.9155], ["O", 0.8711, 0.0576, 0.6062], ["Al", 0.2492, 0.8843, 0.7595], ["Hf", 0.2038, 0.1088, 0.8338], ["Hf", 0.7394, 0.0819, 0.5713], ["O", 0.8526, 0.5691, 0.8456], ["N", 0.2612, 0.6476, 0.8828], ["N", 0.1564, 0.3272, 0.5312], ["O", 0.045, 0.1797, 0.5877], ["O", 0.0737, 0.7156, 0.824], ["Hf", 0.887, 0.533, 0.5391], ["O", 0.0094, 0.324, 0.656], ["Hf", 0.6301, 0.6651, 0.5448], ["Al", 0.7504, 0.2024, 0.8135], ["N", 0.0791, 0.0506, 0.6665], ["Al", 0.9113, 0.5496, 0.8973], ["O", 0.8612, 0.0525, 0.688], ["O", 0.6134, 0.1138, 0.5013], ["O", 0.5214, 0.9826, 0.6889], ["Al", 0.3615, 0.2335, 0.6827], ["N", 0.9807, 0.3703, 0.8022], ["O", 0.7319, 0.7926, 0.8762], ["O", 0.2315, 0.2788, 0.8634], ["Al", 0.7219, 0.5724, 0.6298], ["O", 0.222, 0.535, 0.7689], ["O", 0.1263, 0.6147, 0.6097], ["N", 0.6938, 0.1604, 0.9621], ["O", 0.3881, 0.8121, 0.7479], ["N", 0.9745, 0.4264, 0.5767], ["Al", 0.4189, 0.0183, 0.7268], ["N", 0.9667, 0.5641, 0.7544], ["O", 0.212, 0.3606, 0.617], ["O", 0.326, 0.0367, 0.8694], ["Hf", 0.0932, 0.4518, 0.7531], ["Hf", 0.6069, 0.1444, 0.9046], ["O", 0.1191, 0.4938, 0.6897], ["O", 0.3877, 0.9058, 0.4904], ["Hf", 0.6419, 0.2956, 0.645], ["O", 0.5103, 0.7782, 0.5534], ["O", 0.8155, 0.4795, 0.9321], ["Hf", 0.1599, 0.4655, 0.5726], ["Hf", 0.6973, 0.0051, 0.6944], ["O", 0.2072, 0.034, 0.5795], ["O", 0.8711, 0.3404, 0.9906], ["Hf", 0.4909, 0.0344, 0.6263], ["Al", 0.6054, 0.8717, 0.8789], ["O", 0.3357, 0.1645, 0.5252], ["Hf", 0.0211, 0.7372, 0.768], ["O", 0.9788, 0.723, 0.6935]]}, "structure_after_r2scan": {"lattice_angstrom": [[11.81, 0.0, 0.0], [0.0, 11.81, 0.0], [0.0, 0.0, 31.998]], "sites_fractional": [["In", 0.9873, 0.0157, 0.4523], ["In", 0.252, 0.2666, 0.4777], ["In", 0.9706, 0.4629, 0.4483], ["In", 0.2617, 0.7818, 0.4711], ["In", 0.491, 0.0107, 0.4612], ["In", 0.7194, 0.2742, 0.4894], ["In", 0.4969, 0.505, 0.4513], ["In", 0.758, 0.769, 0.4458], ["P", 0.1309, 0.3634, 0.4151], ["P", 0.3622, 0.1386, 0.4189], ["P", 0.128, 0.8805, 0.4184], ["P", 0.3596, 0.6395, 0.4178], ["P", 0.6316, 0.3688, 0.4183], ["P", 0.8532, 0.1483, 0.4182], ["P", 0.6127, 0.8865, 0.4123], ["P", 0.8754, 0.6234, 0.4099], ["In", 0.995, 0.2445, 0.3694], ["In", 0.2543, 0.0049, 0.3707], ["In", 0.0079, 0.7551, 0.3689], ["In", 0.2469, 0.5, 0.3701], ["In", 0.4989, 0.2491, 0.3717], ["In", 0.7546, 0.0095, 0.3696], ["In", 0.4942, 0.7486, 0.3689], ["In", 0.7437, 0.4927, 0.3679], ["P", 0.125, 0.125, 0.3229], ["P", 0.375, 0.375, 0.3229], ["P", 0.125, 0.625, 0.3229], ["P", 0.375, 0.875, 0.3229], ["P", 0.625, 0.125, 0.3229], ["P", 0.875, 0.375, 0.3229], ["P", 0.625, 0.625, 0.3229], ["P", 0.875, 0.875, 0.3229], ["In", 0.0, 0.0, 0.2768], ["In", 0.25, 0.25, 0.2768], ["In", 0.0, 0.5, 0.2768], ["In", 0.25, 0.75, 0.2768], ["In", 0.5, 0.0, 0.2768], ["In", 0.75, 0.25, 0.2768], ["In", 0.5, 0.5, 0.2768], ["In", 0.75, 0.75, 0.2768], ["P", 0.125, 0.375, 0.2307], ["P", 0.375, 0.125, 0.2307], ["P", 0.125, 0.875, 0.2307], ["P", 0.375, 0.625, 0.2307], ["P", 0.625, 0.375, 0.2307], ["P", 0.875, 0.125, 0.2307], ["P", 0.625, 0.875, 0.2307], ["P", 0.875, 0.625, 0.2307], ["In", 0.0, 0.25, 0.1845], ["In", 0.25, 0.0, 0.1845], ["In", 0.0, 0.75, 0.1845], ["In", 0.25, 0.5, 0.1845], ["In", 0.5, 0.25, 0.1845], ["In", 0.75, 0.0, 0.1845], ["In", 0.5, 0.75, 0.1845], ["In", 0.75, 0.5, 0.1845], ["P", 0.125, 0.125, 0.1384], ["P", 0.375, 0.375, 0.1384], ["P", 0.125, 0.625, 0.1384], ["P", 0.375, 0.875, 0.1384], ["P", 0.625, 0.125, 0.1384], ["P", 0.875, 0.375, 0.1384], ["P", 0.625, 0.625, 0.1384], ["P", 0.875, 0.875, 0.1384], ["In", 0.0102, 0.9871, 0.0946], ["In", 0.2604, 0.2423, 0.0939], ["In", 0.0008, 0.5014, 0.0913], ["In", 0.2534, 0.7451, 0.0925], ["In", 0.5104, 0.9897, 0.0909], ["In", 0.7445, 0.2553, 0.0915], ["In", 0.5027, 0.4977, 0.0908], ["In", 0.7496, 0.7518, 0.0888], ["P", 0.1345, 0.3676, 0.0495], ["P", 0.3903, 0.1236, 0.0465], ["P", 0.118, 0.8558, 0.0461], ["P", 0.3785, 0.6224, 0.0448], ["P", 0.6252, 0.3806, 0.0393], ["P", 0.8725, 0.1103, 0.0558], ["P", 0.6247, 0.8659, 0.0354], ["P", 0.891, 0.641, 0.0422], ["In", 0.9982, 0.2388, 0.0146], ["In", 0.265, 0.9737, 0.0137], ["In", 0.0206, 0.7319, 0.9815], ["In", 0.2325, 0.5105, 0.0032], ["In", 0.5309, 0.2224, 0.9945], ["In", 0.7462, 0.0258, 0.0009], ["In", 0.4722, 0.745, 0.9879], ["In", 0.7892, 0.4955, 0.0011], ["O", 0.4737, 0.3129, 0.6784], ["O", 0.2235, 0.7767, 0.5385], ["N", 0.2127, 0.2636, 0.7044], ["O", 0.6562, 0.1695, 0.6936], ["Al", 0.8995, 0.3862, 0.6281], ["Hf", 0.8499, 0.9491, 0.7776], ["Hf", 0.3445, 0.3167, 0.9055], ["N", 0.3333, 0.1264, 0.6382], ["Al", 0.9822, 0.2148, 0.7852], ["Hf", 0.9892, 0.2697, 0.5352], ["O", 0.7386, 0.7264, 0.5104], ["Hf", 0.0478, 0.3165, 0.8668], ["O", 0.934, 0.6837, 0.9161], ["O", 0.0076, 0.1444, 0.9625], ["O", 0.7997, 0.8531, 0.6788], ["Hf", 0.9319, 0.1513, 0.6718], ["N", 0.4358, 0.1858, 0.9371], ["O", 0.9029, 0.9861, 0.8938], ["Hf", 0.4238, 0.6166, 0.8798], ["N", 0.2651, 0.9785, 0.7117], ["O", 0.9839, 0.882, 0.9527], ["O", 0.4689, 0.0121, 0.5644], ["Hf", 0.0801, 0.7503, 0.5748], ["Hf", 0.5905, 0.3804, 0.849], ["O", 0.0244, 0.9063, 0.5449], ["Hf", 0.5558, 0.5597, 0.7802], ["O", 0.6729, 0.7066, 0.6112], ["Hf", 0.2541, 0.1967, 0.584], ["O", 0.1658, 0.7439, 0.747], ["O", 0.278, 0.6443, 0.6836], ["Al", 0.0889, 0.0378, 0.5499], ["O", 0.4693, 0.7821, 0.8693], ["O", 0.1828, 0.0063, 0.7849], ["O", 0.4756, 0.6395, 0.9379], ["N", 0.1292, 0.606, 0.9674], ["Hf", 0.3255, 0.635, 0.7433], ["O", 0.7462, 0.342, 0.8181], ["O", 0.4151, 0.6331, 0.8062], ["O", 0.7398, 0.5414, 0.5729], ["N", 0.9932, 0.8904, 0.7498], ["Hf", 0.1224, 0.6464, 0.6705], ["N", 0.5393, 0.5591, 0.5118], ["Hf", 0.7633, 0.8438, 0.6186], ["O", 0.5516, 0.9746, 0.917], ["Hf", 0.4365, 0.4374, 0.5376], ["O", 0.3972, 0.302, 0.5762], ["N", 0.8774, 0.3904, 0.4967], ["O", 0.4182, 0.1657, 0.7305], ["O", 0.766, 0.9336, 0.5609], ["O", 0.1131, 0.8226, 0.6456], ["O", 0.7369, 0.5404, 0.774], ["O", 0.2571, 0.4265, 0.9386], ["Hf", 0.4568, 0.8234, 0.8059], ["O", 0.279, 0.8256, 0.8175], ["O", 0.6051, 0.7306, 0.7927], ["Al", 0.8559, 0.4596, 0.8025], ["O", 0.6277, 0.1582, 0.7819], ["O", 0.3816, 0.891, 0.9728], ["O", 0.2205, 0.0373, 0.9533], ["Al", 0.8975, 0.1137, 0.866], ["O", 0.8221, 0.1867, 0.5392], ["O", 0.5139, 0.1924, 0.8507], ["N", 0.5915, 0.1679, 0.6022], ["O", 0.0451, 0.4753, 0.8943], ["O", 0.4382, 0.43, 0.8779], ["O", 0.6067, 0.5467, 0.8462], ["Hf", 0.8765, 0.8253, 0.5305], ["Hf", 0.3763, 0.0181, 0.9273], ["O", 0.6508, 0.9685, 0.632], ["O", 0.3804, 0.3905, 0.4826], ["Al", 0.1374, 0.3472, 0.6666], ["O", 0.6461, 0.3154, 0.9049], ["O", 0.3665, 0.8942, 0.623], ["N", 0.0641, 0.1216, 0.8694], ["O", 0.5831, 0.3247, 0.529], ["Hf", 0.5583, 0.2715, 0.7381], ["Hf", 0.9545, 0.8249, 0.8829], ["O", 0.9119, 0.7875, 0.5983], ["N", 0.4716, 0.5547, 0.7259], ["N", 0.9786, 0.6664, 0.533], ["Hf", 0.799, 0.3029, 0.9361], ["O", 0.7964, 0.2723, 0.6293], ["Hf", 0.3658, 0.8763, 0.5574], ["Al", 0.5747, 0.5063, 0.6888], ["Hf", 0.15, 0.115, 0.7307], ["Hf", 0.7469, 0.697, 0.8243], ["O", 0.6026, 0.4664, 0.6346], ["O", 0.5307, 0.3814, 0.7883], ["O", 0.6846, 0.6114, 0.6863], ["O", 0.8607, 0.8405, 0.8276], ["N", 0.9008, 0.2627, 0.8907], ["O", 0.0521, 0.1097, 0.5025], ["O", 0.5766, 0.9468, 0.8352], ["Al", 0.5317, 0.0758, 0.8136], ["O", 0.7319, 0.123, 0.8637], ["O", 0.8322, 0.731, 0.7638], ["O", 0.1363, 0.212, 0.7878], ["Hf", 0.0614, 0.0221, 0.9278], ["Al", 0.1917, 0.7636, 0.8562], ["O", 0.8793, 0.8822, 0.4722], ["O", 0.8494, 0.5113, 0.6516], ["O", 0.1195, 0.8732, 0.8867], ["Hf", 0.9702, 0.8893, 0.6889], ["Hf", 0.8297, 0.6056, 0.7204], ["O", 0.4347, 0.997, 0.783], ["O", 0.3032, 0.5249, 0.5569], ["O", 0.9888, 0.2119, 0.7305], ["Hf", 0.2217, 0.9688, 0.6499], ["O", 0.6546, 0.3863, 0.7088], ["O", 0.6943, 0.9409, 0.7549], ["Hf", 0.4985, 0.181, 0.5453], ["N", 0.8795, 0.1128, 0.805], ["Al", 0.169, 0.55, 0.9167], ["O", 0.8615, 0.0464, 0.6273], ["Al", 0.2389, 0.8746, 0.7628], ["Hf", 0.2024, 0.1068, 0.8355], ["Hf", 0.7515, 0.0977, 0.5855], ["O", 0.8515, 0.5608, 0.8461], ["N", 0.2549, 0.6389, 0.8824], ["N", 0.1478, 0.3389, 0.526], ["O", 0.0693, 0.1653, 0.5796], ["O", 0.055, 0.7299, 0.8332], ["Hf", 0.8801, 0.5217, 0.5412], ["O", 0.9986, 0.305, 0.6557], ["Hf", 0.6171, 0.6668, 0.5476], ["Al", 0.7468, 0.1923, 0.8138], ["N", 0.0683, 0.0469, 0.6737], ["Al", 0.9072, 0.5472, 0.8982], ["O", 0.8562, 0.0396, 0.7117], ["O", 0.5937, 0.1194, 0.4964], ["O", 0.5132, 0.9822, 0.692], ["Al", 0.3523, 0.2273, 0.684], ["N", 0.9825, 0.3575, 0.8087], ["O", 0.7053, 0.7729, 0.8781], ["O", 0.229, 0.276, 0.8648], ["Al", 0.719, 0.5675, 0.6304], ["O", 0.2154, 0.5169, 0.7691], ["O", 0.1162, 0.6082, 0.609], ["N", 0.6907, 0.1587, 0.9628], ["O", 0.3788, 0.8043, 0.7488], ["N", 0.9694, 0.4125, 0.5771], ["Al", 0.4097, 0.013, 0.7291], ["N", 0.9601, 0.5378, 0.7596], ["O", 0.2019, 0.3488, 0.6167], ["O", 0.326, 0.0368, 0.8705], ["Hf", 0.0924, 0.4244, 0.7544], ["Hf", 0.6036, 0.1403, 0.9044], ["O", 0.1043, 0.4793, 0.6902], ["O", 0.377, 0.9025, 0.4924], ["Hf", 0.6288, 0.2919, 0.6463], ["O", 0.4918, 0.7722, 0.5574], ["O", 0.8116, 0.4795, 0.9336], ["Hf", 0.1592, 0.4592, 0.5723], ["Hf", 0.6894, 0.9959, 0.698], ["O", 0.2158, 0.0071, 0.5775], ["O", 0.8687, 0.3398, 0.9928], ["Hf", 0.4832, 0.0238, 0.6284], ["Al", 0.5915, 0.8652, 0.8808], ["O", 0.3259, 0.1583, 0.5258], ["Hf", 0.0113, 0.7198, 0.773], ["O", 0.9713, 0.7041, 0.6981]]}, "definitions": "The barrier for holes is the channel's valence edge less the insulator's, and that for electrons is the insulator's conduction edge less the channel's. By our own rule, the glass's valence edge passes over one filled level for every 20 anions, which in oxides usually puts it 0.2 to 0.7 eV under the highest, and with nitrogen can put it further. Its conduction edge passes over up to as many empty levels that are spread over fewer than ten atoms.", "run_times": ["r²SCAN and HSE06 on the channel's crystal in our DFT code (8 atoms): 28 s on 16 vCPUs (AMD EPYC).", "melt, quench and vibrations of the glass with PET-MAD, 6 runs (107 atoms): 1,385 to 3,462 s each on 4 vCPUs (AMD EPYC, Intel Xeon).", "r²SCAN relaxation of the glass in our DFT code, 6 runs (107 atoms): 176 to 462 s each on 16 vCPUs (AMD EPYC, Intel Xeon).", "levels of the glass in our DFT code, once with HSE06 and twice with dielectric-dependent PBE0, 6 runs (107 atoms): 370 to 725 s each on 16 vCPUs (AMD EPYC, Intel Xeon).", "melt and quench of the insulator on the channel with PET-MAD, 10 runs (249 atoms): 1,075 to 2,695 s each on 16 vCPUs (AMD EPYC, Intel Xeon).", "r²SCAN relaxation of the stack in our DFT code, 10 runs (249 atoms): 349 to 928 s each on 16 vCPUs (AMD EPYC, Intel Xeon)."]}